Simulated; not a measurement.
{"formula": "ScNiSb", "space_group": "F-43m", "property": "point defect", "of": {"defect": "Sb vacancy"}, "method": {"name": "r²SCAN supercell at one k-point, searched from several starting structures in PBEsol, corrected for its size, and set against HSE06's band edges", "program": "VASP 6.6.1, with our DFT code for the band edges and the permittivity, and pydefect 0.10.1 for the correction", "known_error": "This sort of defect wasn't checked systematically, but donors' levels deeper than 0.1 eV were 0.4 eV from measured ones on average, and anion vacancies' 0.6 eV; formation energies were 0.5 eV off for Schottky and Frenkel pairs, nearly all in halides, and a like calculation of neutral oxygen vacancies was 0.8 eV off."}, "notes": ["Charges from +3 to −1 were calculated, in a supercell of 48 atoms whose images lie 10.5 Å apart. There, at one mean-value k-point, away from Γ, VASP relaxed eleven defect structures with PBEsol, and then, with r²SCAN, the best at each charge that the defect held. A relaxation stops, often at its first step in the second functional, once it is predicted to gain under 4 meV more in the first or 8 meV in the second, and that gain is counted. One that runs out of steps may have up to 50 meV left. The size correction (after Kumagai and Oba) uses a static permittivity of 21.", "This method has missed carriers that trap themselves on low-spin Co in its oxides, so it may miss one on Ni here, and a level near a band edge may in truth be deeper."], "caution": "Some of these results are doubtful; see the notes after them.", "values": {"host_band_gap_eV": 0.39, "stable_charges": null, "transition_levels": [{"charges": "+1/0", "above_valence_band_eV": null, "below_conduction_band_eV": null}], "formation_energy_with_fermi_level_at_valence_band_top_eV": {"+1": 3.15, "0": null}, "formation_energy_with_fermi_level_in_mid_gap_eV": null, "growth_for_these_energies": {"favours_the_defect": "most", "chemical_potentials_from_elements_at_0_K_eV": {"Sb": -2.03}, "in_equilibrium_with": ["solid ScNi from the Materials Project"]}, "opposite_growth": {"chemical_potentials_from_elements_at_0_K_eV": {"Sb": 0.0}, "in_equilibrium_with": ["elemental Sb"], "adds_to_formation_energy_eV": 2.03}, "unpaired_electrons": {"+1": 0, "0": 1}}, "structure": {"cell": {"a": 6.077}, "sites": [["Sc", "4a", 0, 0, 0], ["Ni", "4c", 0.25, 0.25, 0.25], ["Sb", "4b", 0.5, 0.5, 0.5]], "relaxed_in": "r²SCAN", "starting_structure": "a calculated one from the Materials Project"}, "ground_state": {"method": "r²SCAN", "program": "our DFT code", "energy_above_hull_meV_per_atom": 0, "magnetic_order": "none"}, "notes_on_the_results": {"notes": ["Aligned by the mean electrostatic potential, HSE06's valence-band top lies 0.04 eV below r²SCAN's, and its conduction-band bottom 0.01 eV above r²SCAN's, whose gap is 0.34 eV with the supercell's settings. These values leave out spin–orbit coupling, which narrows the ground state's gap by 0.03 eV. Unless it is said below, a deep level stays put while those edges move, so its depth changes by that edge's shift.", "At a charge of 0 the electron has a wide orbital made of the band's own states, so that electron's energy is counted from the conduction-band bottom, and moves with it from r²SCAN to HSE06.", "At a charge of +1, its 4 nearest Ni (at first 2.63 Å away) move about 0.1 Å outwards, and its 6 nearest Sc (at first 3.04 Å away) move by under 0.05 Å on average. At a charge of 0, with one unpaired electron and 66% of the atoms' spin on six Sc, its 4 nearest Ni (at first 2.63 Å away) move about 0.15 Å outwards, and its 6 nearest Sc (at first 3.04 Å away) move about 0.05 Å inwards.", "These further numbers aren't settled. A state at a charge of −1 isn't counted, since a carrier is too loosely held for this method to be trusted on its energy. If it is counted, then by r²SCAN's own states, at +1, 0 and −1, (0/−1) lies 0.13 eV below the conduction-band bottom. A carrier in a wide orbital is counted from its band edge there, and moves with it from r²SCAN to HSE06. The energy of so spread an electron depends on the cell. At its one k-point, the perfect crystal's lowest empty level lies 0.03 eV above the conduction-band bottom.", "A separate search, for the crystal's neutral vacancies, which our DFT code relaxed from a learned potential's guesses, found this defect lower, with a formation energy at the valence-band top of 2.63 eV at a charge of 0. So which charges are stable isn't settled, nor is any level or energy that this undercuts.", "These numbers aren't settled, and are only for information. The charges that came out stable are +1 and 0. With the Fermi level at the valence-band top, the formation energy came out at 3.29 eV at a charge of 0. Counted from the valence-band top, the runs put the level (+1/0) at 0.15 eV. In mid-gap the formation energy came out at 3.29 eV.", "The remaining notes are on the crystal's structure and ground state.", "Without spin–orbit coupling, a narrow gap in r²SCAN of a compound of Sb, Te, Hg or Tl can be too wide as well as too narrow."]}, "run_times": {"this_property": ["Our DFT code, r²SCAN single point (3 atoms, 6×6×6 k-mesh): 3 s on 4 vCPUs (Intel Xeon Platinum 8488C).", "Our DFT code, HSE06 single point with band energies (3 atoms, 7×7×7 k-mesh, bands at 2 k-points): 16 s on 16 vCPUs (AMD EPYC).", "Our DFT code, r²SCAN single point with band energies (3 atoms, 7×7×7 k-mesh, bands at 4 k-points): 9 s on 4 vCPUs (AMD EPYC).", "Our DFT code, r²SCAN DFPT Γ-point phonons, permittivity and Born charges with their ground state (3 atoms, 7×7×7 k-mesh, further k-points of its own for the field's response): 14 s on 4 vCPUs (AMD EPYC).", "pydefect, finite-size charge corrections, 12 runs: 2 to 3 s each on 4 vCPUs, summing to 27 s.", "Its runs, timed or not, include those on the perfect crystal, and any on an element, but not those behind its hull of competing phases."]}}